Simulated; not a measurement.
{"formula": "FeIrCuZn", "space_group": "I-4m2", "property": "magnetic moments under pressure", "method": {"name": "r²SCAN, from cells of slightly less and more volume with the shape and atoms relaxed, at 0 K", "program": "dft", "known_error": "In our tests of r²SCAN on three strongly magnetic metals, the net moment's fall with pressure was within 12% of the measured one in two of them, but three times too small in YFe₂, and in 29 crystals whose d ln m/d ln V was 1 or more, another meta-GGA found no magnetic order in half, and typically differed by a factor of two in the rest."}, "notes": ["The values leave out spin–orbit coupling.", "The remaining notes are on the crystal's structure and ground state.", "r²SCAN puts the magnetic metals Cr, Fe and Co too low in energy beside many of their compounds, so one that has been made can seem unstable, most of all where that element is among its competing phases.", "r²SCAN can give a metal moments that are too large, or that the real one lacks, and can choose the wrong order."], "caution": "Some of these results are doubtful; see the notes after them.", "structure": {"cell": {"a": 4.281, "c": 5.663}, "sites": [["Fe", "2a", 0, 0, 0], ["Ir", "2c", 0, 0.5, 0.25], ["Cu", "2d", 0, 0.5, 0.75], ["Zn", "2b", 0, 0, 0.5]], "relaxed_in": "r²SCAN", "starting_structure": "a calculated one from the Open Quantum Materials Database"}, "values": {"log_moment_slope_with_log_volume": 0.49, "hydrostatic_bulk_modulus_GPa": 190}, "ground_state": {"method": "r²SCAN", "program": "dft", "energy_above_hull_meV_per_atom": 83, "magnetic_order": "antiferromagnetic", "kind_of_order_is_decided_in_this_method": false}, "notes_on_the_results": {"notes": ["With 2% less and more volume (steps of 0.02 in ln V), and the shape and atoms relaxed, in the same magnetic order, the pressure changes by +3.97 and −3.61 GPa, which is a bulk modulus of 190 GPa. Each 1% of volume changes a by 0.36% and c by 0.27%.", "The integral of the spin density's size, which is 0.95 μB per atom, changes by −1.00% when squeezed and by +0.95% when stretched, so d ln m/d ln V is 0.49.", "In this method a strain lowers the structure's energy, so it is mechanically unstable, and these results are for it with its symmetry kept.", "The remaining notes are on the crystal's structure and ground state.", "The crystal's relaxation began in space group F-43m with 4 atoms in the primitive cell, and didn't keep that symmetry.", "The magnetic order is undecided, since the lowest states are too close to rank with confidence.", "Against the structure on which the magnetic orders were first compared, the lowest one's relaxation strains the crystal by up to 4.4%."]}, "run_times": {"this_property": ["r²SCAN relaxation in a fixed cell, 7 runs (8 atoms, 768 k-points, spin-polarised, 1 step): 12 to 29 s each on 16 vCPUs (Intel Xeon), summing to 2.3 min."]}}